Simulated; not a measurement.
{"formula": "La4Co4Ga", "space_group": "C2/m", "property": "electric field gradients and quadrupole couplings", "method": {"name": "r²SCAN", "program": "dft", "known_error": "In our tests on 74 crystals, none a known magnet or with a U, 83 quadrupole couplings lay typically 10% from the measured ones, but small ones can be far off, and in four salts with nearly degenerate d orbitals Fe's Mössbauer splittings were mostly 1.6 to 3 times too large."}, "notes": ["The gradients are for atoms at rest. Vzz is the tensor's principal value of largest size. A coupling is the size of eQVzz/h, for the isotope's tabulated quadrupole moment Q (Stone, IAEA, INDC(NDS)-0833, 2021). A site's number counts its element's sites in the structure's order.", "The gradients are those of the magnetic state, whose order, uneven filling of the orbitals or slight distortion can give a site a gradient or an asymmetry that the structure's symmetry forbids. Where it makes a site's atoms differ, the largest is given. An NQR line leaves out the hyperfine field of that order, which would split it.", "The remaining notes are on the crystal's structure and ground state.", "r²SCAN puts the magnetic metals Cr, Fe and Co too low in energy beside many of their compounds, so one that has been made can seem unstable, most of all where that element is among its competing phases.", "r²SCAN can give a metal moments that are too large, or that the real one lacks, and can choose the wrong order."], "caution": "Some of these results are doubtful; see the notes after them.", "structure": {"cell": {"a": 10.799, "b": 4.332, "c": 9.019, "beta": 109.19}, "sites": [["La", "4i", 0.1187, 0, 0.3799], ["La", "4i", 0.2244, 0, 0.8351], ["Co", "4i", 0.441, 0, 0.3664], ["Co", "4i", 0.4741, 0, 0.1242], ["Ga", "2a", 0, 0, 0]], "relaxed_in": "r²SCAN", "starting_structure": "a guess, made by putting other elements into another crystal's structure, and relaxing or resizing it with learned potentials"}, "values": {"sites": {"La1": {"Vzz_1e21_V_per_m2": 6.35, "asymmetry": 0.0, "isotope": "139La", "quadrupole_coupling_size_MHz": 31.6, "highest_NQR_line_MHz": 6.77}, "La2": {"Vzz_1e21_V_per_m2": 14.2, "asymmetry": 0.51, "isotope": "139La", "quadrupole_coupling_size_MHz": 70.8, "highest_NQR_line_MHz": 14.8}, "Co1": {"Vzz_1e21_V_per_m2": 0.8, "asymmetry": 0.63, "isotope": "59Co", "quadrupole_coupling_size_MHz": 8.12, "highest_NQR_line_MHz": 1.67}, "Co2": {"Vzz_1e21_V_per_m2": -2.49, "asymmetry": 0.87, "isotope": "59Co", "quadrupole_coupling_size_MHz": 25.3, "highest_NQR_line_MHz": 4.98}, "Ga": {"Vzz_1e21_V_per_m2": -6.12, "asymmetry": 0.77, "Vzz_axis": "along b", "isotope": "69Ga", "quadrupole_coupling_size_MHz": 25.3, "highest_NQR_line_MHz": 13.8}}}, "ground_state": {"method": "r²SCAN", "program": "dft", "energy_above_hull_meV_per_atom": 87, "magnetic_order": "antiferromagnetic"}, "notes_on_the_results": {"notes": ["By Löwdin's projections, Ga's p orbital along the axis of Vzz holds 0.93 electrons, and the two across it 0.81 each on average. These counts move charge from anions to cations, so they compare only between sites with like neighbours, and to about 0.03 electron. In our tests an imbalance of under 0.2 electron followed the gradient poorly.", "At La1, La2, Co1 and Co2, a coarser mesh of k-points may change the gradient by up to a quarter, or by 0.04 × 10²¹ V/m² where it is small.", "Where the asymmetry is near 1, Vzz's sign and axis say little."]}, "run_times": {"this_property": ["r²SCAN single point with electric field gradients, 2 runs (18 atoms, spin-polarised): 92 s (240 k-points) and 3.2 min (462 k-points) on 16 vCPUs (Intel Xeon).", "r²SCAN single point (18 atoms, 240 k-points, spin-polarised): 2.9 min on 16 vCPUs (Intel Xeon).", "Together these used 2.0 vCPU-hours."]}}